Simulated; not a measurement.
{"formula": "Zn2GeS4", "space_group": "I-42m", "property": "Seebeck coefficient against doping and temperature", "of": {"carriers": "holes"}, "method": {"name": "Boltzmann equation at a constant relaxation time, on HSE06's bands with spin–orbit coupling, as our own script fitted them to its levels and r²SCAN's", "program": "The DFT code and BoltzTraP2 26.3.1", "known_error": "In our only tests with gaps over 1 eV in r²SCAN, on three oxides and TiCoSb, whose gaps reach 2.2 eV, it fell short of all 14 measured coefficients, typically by a third."}, "notes": ["BoltzTraP2 interpolated the bands from 226 k-points that symmetry leaves distinct, and misses further points near the edges by about 1 meV.", "Each mass is that of one parabolic band with as many holes and the same conductivity or Seebeck coefficient.", "The values without an axis are for grains of all orientations side by side.", "While one sign of carrier conducts, the coefficient depends on how the relaxation time changes with energy, and not on its length. The second set of values has scattering in proportion to the density of states, which in doped crystals missed measurements by more, nearly always falling short, and sometimes had the wrong sign.", "Doping only moves the Fermi level in the static crystal's bands, which is crude at 10²¹ per cm³. Phonon drag and polarons are left out, and whether the crystal can be so doped or so heated isn't calculated.", "The remaining notes are on the crystal's structure and ground state.", "The gap in r²SCAN is typically 20 to 30% too narrow, by our tests."], "caution": "Some of these results are doubtful; see the notes after them.", "structure": {"cell": {"a": 5.456, "c": 9.988}, "sites": [["Zn", "4d", 0, 0.5, 0.25], ["Ge", "2a", 0, 0, 0], ["S", "8i", 0.2445, 0.2445, 0.1179]], "relaxed_in": "r²SCAN", "starting_structure": "a calculated one from the Materials Project"}, "values": {"net_doping_per_cm3": [1e+18, 1e+19, 1e+20, 1e+21], "seebeck_coefficient_microvolt_per_K": {"300 K": [629, 432, 250, 110], "600 K": [753, 555, 359, 179], "900 K": [806, 608, 410, 218]}, "seebeck_coefficient_with_scattering_by_density_of_states_microvolt_per_K": {"300 K": [487, 295, 137, 37], "600 K": [641, 443, 253, 98], "900 K": [728, 530, 334, 162]}, "seebeck_coefficient_by_axis_microvolt_per_K": {"a": {"300 K": [629, 432, 247, 106], "600 K": [747, 549, 354, 173], "900 K": [801, 603, 406, 214]}, "c": {"300 K": [628, 433, 255, 118], "600 K": [762, 564, 369, 188], "900 K": [814, 615, 418, 225]}}, "conductivity_over_relaxation_time_1e18_per_ohm_m_s": {"300 K": [0.026, 0.26, 2.5, 22], "600 K": [0.02, 0.2, 2.0, 18], "900 K": [0.016, 0.16, 1.6, 14]}, "conductivity_over_relaxation_time_by_axis_1e18_per_ohm_m_s": {"a": {"300 K": [0.025, 0.25, 2.4, 21], "600 K": [0.019, 0.19, 1.9, 16], "900 K": [0.014, 0.14, 1.4, 13]}, "c": {"300 K": [0.028, 0.27, 2.6, 25], "600 K": [0.023, 0.23, 2.2, 21], "900 K": [0.018, 0.18, 1.8, 17]}}, "fermi_level_below_the_valence_band_top_eV": {"300 K": [-0.1, -0.04, 0.02, 0.12], "600 K": [-0.3, -0.18, -0.06, 0.08], "900 K": [-0.52, -0.35, -0.17, 0.03]}, "conductivity_mass_in_electron_masses": {"300 K": [1.1, 1.1, 1.1, 1.3], "600 K": [1.4, 1.4, 1.4, 1.6], "900 K": [1.8, 1.8, 1.8, 2.0]}, "seebeck_mass_in_electron_masses": {"300 K": [2.9, 2.9, 3.2, 4.1], "600 K": [3.7, 3.7, 3.8, 4.0], "900 K": [3.8, 3.8, 3.8, 3.7]}, "highest_power_factor_over_relaxation_time_1e10_W_per_m_K2_s": {"300 K": 27, "600 K": 57, "900 K": 68}, "doping_at_that_power_factor_per_cm3": {"300 K": 1e+21, "600 K": 1e+21, "900 K": 1e+21}, "seebeck_coefficient_at_that_power_factor_microvolt_per_K": {"300 K": 110, "600 K": 179, "900 K": 218}, "gap_of_these_bands_eV": 3.6}, "ground_state": {"method": "r²SCAN", "program": "dft", "energy_above_hull_meV_per_atom": 7, "magnetic_order": "none"}, "notes_on_the_results": {"notes": ["The bands are r²SCAN's, corrected by a fit to HSE06's own levels at 56 k-points. Near the edges the fit misses a point that is left out of it by about 4 meV, on average.", "The bands have a gap of 3.60 eV, against a gap of 2.94 eV in r²SCAN with spin–orbit coupling.", "Within 0.3 eV of their top, the valence bands have maxima at Γ (one valley), at Γ (one valley, 0.07 eV lower), at the zone-boundary point k = (0.5, 0.5, 0) (2 valleys, 0.11 eV lower), at Γ (one valley, 0.14 eV lower) and further off at other points. Here k is in the reciprocal axes of the conventional cell. Valleys with a barrier of under 15 meV between them count as one.", "The highest power factor is sought among the dopings of 10¹⁷ to 10²¹ per cm³ that give the coefficient the carriers' own sign, and leave the Fermi level within 0.5 eV of the gap. At 300, 600 and 900 K it is still rising at one of those limits."]}, "run_times": {"this_property": ["r²SCAN+SOC single point with band energies, 3 runs (7 atoms, 75 k-points): from 9 s (bands at 30 k-points) to 18 s (bands at 133 k-points) on 16 vCPUs (AMD EPYC), summing to 45 s.", "r²SCAN+SOC single point with band energies (7 atoms, 75 k-points, bands at 8 k-points): 10 s on 4 vCPUs (AMD EPYC).", "Gaussian-process model of a hybrid's correction to the bands, 3 runs: 1 to 2 s each on 4 vCPUs (AMD EPYC), summing to 4 s.", "HSE06+SOC single point with band energies, 2 runs (7 atoms, 32 k-points, light settings): 62 s (bands at 20 k-points) and 92 s (bands at 28 k-points) on 16 vCPUs (AMD EPYC).", "BoltzTraP2, band interpolation and Boltzmann transport (7 atoms, 16 bands, 226 irreducible k-points): 6 s on 4 vCPUs (AMD EPYC).", "BoltzTraP2, band interpolation and search for valleys (7 atoms, 16 bands, 226 irreducible k-points): 3 s on 4 vCPUs (AMD EPYC).", "Together these used 55 vCPU-minutes."]}}